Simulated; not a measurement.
{"formula": "Na3P4", "space_group": "R-3c", "property": "band gap", "method": {"name": "HSE06, without phonons or spin–orbit coupling, but for the values that name the coupling", "program": "dft", "known_error": "In our tests on 150 semiconductors to which it gave 1 to 4 eV, HSE06 missed the measured gap by 0.3 eV on average, and was up to about 1 eV too narrow in ionic ones."}, "notes": ["HSE06's band edges were sought on its k-mesh, at points where the ground state's bands lie at or near their edges, and where its own levels pointed to a narrower gap. So a place that symmetry doesn't fix is usually taken from those bands, and is only rough.", "Coordinates of k are in the reciprocal axes of the conventional cell."], "values": {"band_gap_eV": 2.09, "gap_type": "indirect", "valence_top_at": "near k = (0, 0.39, 0.78)", "conduction_bottom_at": "near k = (0.11, 0.04, 0)", "least_direct_gap_eV": 2.25, "least_direct_gap_at": "near k = (0.14, 0.14, 0)", "band_gap_with_spin_orbit_eV": 2.08}, "structure": {"cell": {"a": 8.431, "c": 31.936}, "sites": [["Na", "36f", -0.0003, 0.3973, 0.3677], ["P", "12c", 0, 0, 0.0863], ["P", "36f", 0.0195, 0.2574, 0.8902]], "relaxed_in": "r²SCAN", "starting_structure": "a calculated one from the Open Quantum Materials Database"}, "ground_state": {"method": "r²SCAN", "program": "dft", "energy_above_hull_meV_per_atom": 44, "band_gap_eV": 1.66, "magnetic_order": "none"}, "notes_on_the_results": {"notes": ["At their nearest, the two edges' k-points lie 0.27 Å⁻¹ apart.", "The gap with spin–orbit coupling is HSE06's, less the 0.01 eV that the coupling takes from the gap in r²SCAN on this structure."]}, "run_times": {"this_property": ["HSE06 single point with band energies (28 atoms, 16 k-points, bands at 5 k-points): 61 s on 16 vCPUs (Intel Xeon).", "r²SCAN+SOC single point with band energies (28 atoms, 16 k-points, with a search for the band edges over many further k-points): 30 s on 16 vCPUs (Intel Xeon).", "Together these used 24 vCPU-minutes.", "Of these, the runs added for a study of the band edges with spin–orbit coupling (methods run: r²SCAN+SOC) used 8.0 vCPU-minutes.", "A calculation may also rest on runs that weren't added for it."]}}